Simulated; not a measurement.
{"title": "The residual resistivity of NiSi2 (fluorite) with a long-range order of 0.74", "composition, at.%": {"Ni": 33.3, "Si": 66.7}, "the perfect crystal": "NiSi2 (fluorite), Fm-3m (225)", "series": ["The residual resistivity of NiSi2 (fluorite) as it loses its order", "The residual resistivity of silicides with a long-range order of about 0.75"], "method": "The Kubo–Greenwood formula, summed by our own script on the levels and velocities of plane-wave PAW DFT in VASP 6.6.1, in r²SCAN, PBEsol and LDA, all on structures that PBEsol relaxed at 400 eV on 2×2×2 k-points. Each method has one self-consistent run on each cell, on 8 other inequivalent k-points, at 400 eV, with a Gaussian smearing of 0.1 eV and the PBE PAW datasets Si and Ni. These cells have no spin, since PBEsol, begun with parallel moments, had kept none over 0.15 μB by the end of its relaxation, though its iterations can lose weak ones. A periodic cell conducts perfectly by itself, so each one's conductivity, as a mean over directions, was summed with an added scattering rate η of 0.1 to 0.5 eV (a Lorentzian's half width), and fitted to 1/(ρ + aη) + cη. The result is the cells' mean ρ, and the extrapolation is our own. The atoms are at rest, so it leaves out phonons, as well as grain boundaries, surfaces, spin–orbit coupling and localisation beyond the cell.", "structures found by": "Three supercells of different shapes each had 69 Ni and 138 Si sites. In each, 12 random atoms of each element swapped places. The long-range order is 1 less the shares of each element's sites that hold the other, so that 0 is random. Each cell was shaken and relaxed on the learned potential PET-MAD, and PBEsol then relaxed its atoms and its cell. The disorder is frozen in, and wasn't annealed. We didn't calculate whether the crystal would hold so much, or would hold it in this form, so a real film may instead have other defects, clusters or a second phase.", "our tests": "We compared about 680 of our results with about 3 defects for each 100 sites, in PBEsol, with the dilute limit by another method and program, which they needn't match exactly. In hosts with ample carriers, about 530 defects with no spin gave a median of 0.99 times that limit, with four fifths between 0.78 and 1.22 times, and all between 0.3 and 2.5. Another 70 weak scatterers, whose limit is under 5 µΩ·cm, gave 0.8 to 2.3 times, and 34 that were run with spin 0.2 to 1.9. In semimetals and other hosts with few carriers, 46 gave 0.1 to 3.3 times. That leaves out the cases that we call unresolved and ten whose guests lay in another place, and no larger amount was compared. The functionals share these errors, so their spread is no bound on them.", "lab check": "This method narrowly passed its lab check on crystals. r²SCAN (or PBEsol, for three with moments) was off by a factor of 1.32 on average, where our limit for passing is 1.35, against the measured residual resistivities of 21 crystals with 2 to 26% of vacancies or solutes. It gave 0.6 to 1.3 times the measured value, but 3.5 times for one nitride whose perfect crystal is unstable. It put in the right order all ten pairs that differ only in amount, and whose measured values differ by over 20%. None had interstitials or exchanged atoms, and none was of NiAl, TiN, Ru, Mo, Rh or Ir.", "results": {"r²SCAN": {"the residual resistivity, in µΩ·cm": 110, "the same from each cell alone, µΩ·cm": [113, 113, 103], "the same from η of 0.2 to 0.6 eV, µΩ·cm": 111, "the same for the perfect crystal, which should give zero, µΩ·cm": 1.5, "states at the Fermi level, per eV and atom": 0.27, "the perfect crystal's states there": 0.26, "energy over the perfect crystal, eV per atom": 0.137}, "PBEsol": {"the residual resistivity, in µΩ·cm": 97.4, "the same from each cell alone, µΩ·cm": [105, 101, 85.2], "the same from η of 0.2 to 0.6 eV, µΩ·cm": 99.0, "the same for the perfect crystal, which should give zero, µΩ·cm": 0.9, "states at the Fermi level, per eV and atom": 0.3, "the perfect crystal's states there": 0.31, "energy over the perfect crystal, eV per atom": 0.126}, "LDA": {"the residual resistivity, in µΩ·cm": 94.6, "the same from each cell alone, µΩ·cm": [104, 99.0, 81.3], "the same from η of 0.2 to 0.6 eV, µΩ·cm": 96.3, "the same for the perfect crystal, which should give zero, µΩ·cm": 0.8, "states at the Fermi level, per eV and atom": 0.31, "the perfect crystal's states there": 0.31, "energy over the perfect crystal, eV per atom": 0.13}}, "the methods' range, as % of their mean": 15, "each element's rough share of the states at the Fermi level within the atoms' spheres, in r²SCAN, %": {"Ni": 67, "Si": 33}, "the relaxed cells, in PBEsol": {"density, g/cm³": 4.78, "the perfect crystal's density, g/cm³": 4.87, "swelling over the perfect crystal with as many sites, % by volume (unsure by 0.5 points or more)": 1.8, "the largest principal strain of any cell against the perfect crystal, at equal volumes, % (unsure by up to 2 points)": 1.6, "rms move of the atoms from their sites, Å": 0.19, "shortest and typical distance from an atom of the first element to the nearest of the second, Å": {"Ni–Ni": [2.37, 2.53], "Ni–Si": [2.17, 2.28], "Si–Si": [2.26, 2.51]}}, "the first cell": {"vectors, Å": [[5.382, -8.1, 8.073], [-11.017, -8.166, -2.589], [8.284, -8.034, -10.838]], "atoms, Å": [["Si", 1.19, -14.88, -9.35], ["Si", 4.01, -12.21, -6.63], ["Si", 2.78, -13.47, -10.7], ["Si", 4.36, -11.89, -9.72], ["Si", 6.81, -9.3, -6.74], ["Si", 6.98, -9.25, -9.43], ["Si", -1.49, -14.73, -9.32], ["Si", 1.1, -17.66, -6.58], ["Si", 3.99, -15.02, -3.97], ["Si", 2.63, -16.33, -8.01], ["Si", 4.22, -14.78, -6.75], ["Si", 6.84, -12.1, -4.15], ["Si", 5.62, -13.29, -8.21], ["Si", 6.92, -11.91, -6.74], ["Si", -1.57, -17.56, -6.64], ["Si", -1.49, -17.46, -9.29], ["Si", 1.24, -14.94, -6.56], ["Si", 4.04, -17.56, -4.0], ["Si", 6.97, -14.94, -1.45], ["Si", 7.01, -14.8, -4.16], ["Si", 9.53, -12.11, -1.43], ["Si", 9.5, -12.11, -4.05], ["Si", 1.2, -17.58, -3.98], ["Si", 6.86, -17.46, -1.57], ["Si", 4.07, -6.72, -6.74], ["Si", 9.59, -14.77, -1.47], ["Si", 1.22, -20.24, -3.81], ["Si", 4.1, -17.81, -1.23], ["Si", 1.11, -9.45, -6.68], ["Si", -1.47, -14.82, -6.65], ["Si", 1.33, -12.27, -3.95], ["Si", 1.35, -12.26, -6.63], ["Si", 3.91, -9.51, -4.09], ["Si", 2.71, -10.82, -8.19], ["Si", 4.09, -9.33, -6.79], ["Si", -4.17, -14.73, -6.67], ["Si", -4.21, -14.64, -9.35], ["Si", -1.34, -12.05, -6.78], ["Si", 1.28, -14.95, -3.97], ["Si", 3.88, -12.26, -1.3], ["Si", 3.97, -12.12, -4.05], ["Si", 6.61, -9.62, -1.32], ["Si", 6.81, -9.43, -4.16], ["Si", -1.46, -14.76, -4.0], ["Si", 1.3, -17.87, -1.37], ["Si", 4.12, -15.23, 1.35], ["Si", 3.9, -14.96, -1.27], ["Si", 6.76, -12.25, 1.41], ["Si", 5.44, -13.55, -2.74], ["Si", 6.79, -12.15, -1.29], ["Si", -1.44, -17.55, -1.15], ["Si", -1.57, -17.59, -4.04], ["Si", 1.25, -15.03, -1.32], ["Si", 6.79, -14.87, 1.21], ["Si", -7.02, -11.95, -6.66], ["Si", 9.64, -12.14, 1.25], ["Si", -3.68, -9.61, -6.56], ["Si", -4.22, -12.15, -6.88], ["Si", -1.25, -9.49, -4.12], ["Si", 1.36, -6.55, -4.04], ["Si", -1.34, -12.17, -3.99], ["Si", 1.35, -9.39, -1.2], ["Si", 1.34, -9.44, -4.01], ["Si", 4.09, -6.59, -1.32], ["Si", 3.92, -6.66, -4.11], ["Si", -4.1, -12.07, -4.02], ["Si", -3.03, -16.19, -2.71], ["Si", -1.4, -14.91, -1.26], ["Si", 0.85, -11.72, 1.84], ["Si", 1.24, -12.13, -1.31], ["Si", 3.84, -9.5, 1.39], ["Si", 3.97, -9.55, -1.31], ["Si", -4.37, -14.87, -1.23], ["Si", 5.38, -8.08, -2.75], ["Si", -4.24, -14.64, -4.1], ["Si", -1.42, -12.19, -1.15], ["Si", 0.1, -16.37, 0.33], ["Si", 1.26, -14.83, 1.9], ["Si", 4.33, -12.16, 4.02], ["Si", 2.44, -13.59, 0.25], ["Si", 3.97, -12.18, 1.46], ["Si", 6.94, -9.58, 4.01], ["Si", 6.59, -9.58, 1.31], ["Si", -1.61, -14.91, 1.42], ["Si", -6.89, -9.44, -4.26], ["Si", -4.05, -9.39, -3.98], ["Si", -1.31, -6.73, -1.4], ["Si", -1.36, -6.71, -4.02], ["Si", 1.42, -4.03, -1.23], ["Si", -4.02, -12.18, -1.4], ["Si", -1.39, -9.63, 1.35], ["Si", -1.3, -9.41, -1.4], ["Si", 1.36, -6.85, 1.47], ["Si", 1.43, -6.71, -1.38], ["Si", -7.15, -12.21, -1.38], ["Si", -6.82, -12.06, -4.05], ["Si", -3.98, -9.58, -1.31], ["Si", 1.49, -9.15, 3.76], ["Si", 3.98, -6.79, 4.0], ["Si", 4.13, -6.72, 1.29], ["Si", -3.98, -12.29, 1.51], ["Si", -1.53, -14.8, 4.09], ["Si", 4.21, -9.43, 6.71], ["Si", 4.19, -9.52, 4.07], ["Si", -4.27, -14.82, 4.18], ["Si", -4.34, -14.92, 1.39], ["Si", -1.48, -12.16, 3.99], ["Si", -9.6, -9.41, -3.94], ["Si", -7.09, -6.78, -1.17], ["Si", -7.03, -9.49, -1.21], ["Si", 4.23, -14.96, -9.42], ["Si", -5.54, -8.11, -2.52], ["Si", -3.91, -6.48, -1.51], ["Si", -0.96, -3.94, 1.24], ["Si", -1.26, -4.02, -1.36], ["Si", -9.66, -9.65, -1.28], ["Si", -5.54, -10.95, 0.12], ["Si", -3.98, -9.48, 1.35], ["Si", 7.03, -14.8, -6.75], ["Si", -1.34, -6.8, 1.22], ["Si", 9.58, -12.24, -7.04], ["Si", 1.11, -17.68, -9.32], ["Si", 3.98, -20.21, -6.63], ["Si", 6.88, -17.49, -4.14], ["Si", -1.51, -9.4, 4.05], ["Si", 9.66, -14.79, -4.36], ["Si", 1.27, -20.27, -6.66], ["Si", -7.14, -12.26, 1.56], ["Si", 4.04, -17.56, -6.54], ["Si", 6.91, -20.12, -4.18], ["Si", 4.35, -9.34, -9.56], ["Si", 0.19, -10.76, 5.25], ["Si", 9.83, -17.54, -4.08], ["Si", 12.26, -14.8, -1.42], ["Si", 12.34, -14.77, -4.11], ["Si", 3.99, -20.25, -3.85], ["Si", -1.37, -14.83, -12.07], ["Si", 1.04, -12.23, -9.43], ["Ni", -0.1, -16.23, -10.68], ["Ni", 5.85, -10.65, -10.81], ["Ni", -0.25, -18.95, -7.96], ["Ni", 8.22, -10.57, -8.02], ["Ni", 2.59, -18.91, -5.26], ["Ni", 5.49, -16.11, -5.37], ["Ni", 8.2, -13.32, -5.48], ["Ni", 5.54, -18.81, -2.87], ["Ni", 8.38, -16.18, -2.89], ["Ni", 1.07, -20.33, -1.35], ["Ni", 10.93, -13.43, -2.77], ["Ni", -2.78, -13.61, -10.82], ["Ni", -1.24, -12.18, -9.49], ["Ni", -2.87, -16.12, -7.97], ["Ni", 0.0, -13.62, -7.89], ["Ni", 5.49, -7.97, -8.08], ["Ni", -0.2, -16.23, -5.27], ["Ni", 2.71, -13.65, -5.29], ["Ni", 5.36, -10.76, -5.41], ["Ni", -0.28, -18.8, -2.73], ["Ni", 2.61, -16.35, -2.62], ["Ni", 8.06, -10.77, -2.71], ["Ni", 5.51, -16.19, -0.24], ["Ni", 8.19, -13.5, -0.1], ["Ni", -5.71, -13.57, -7.89], ["Ni", -2.75, -10.91, -8.07], ["Ni", -1.25, -9.49, -6.71], ["Ni", -2.76, -13.39, -5.37], ["Ni", 0.1, -10.96, -5.26], ["Ni", 2.63, -8.1, -5.43], ["Ni", -0.03, -13.59, -2.59], ["Ni", 2.62, -10.84, -2.66], ["Ni", 5.25, -10.96, 0.01], ["Ni", 5.33, -13.69, 2.5], ["Ni", 1.36, -4.08, -4.22], ["Ni", 8.15, -10.78, 2.4], ["Ni", -1.6, -17.5, 1.34], ["Ni", -4.24, -6.84, -3.82], ["Ni", -5.35, -10.76, -5.36], ["Ni", -2.66, -8.11, -5.2], ["Ni", -5.53, -13.4, -2.65], ["Ni", -2.63, -10.8, -2.7], ["Ni", 0.07, -8.06, -2.71], ["Ni", 2.8, -5.3, -2.64], ["Ni", -2.88, -13.67, -0.04], ["Ni", -1.61, -12.01, 1.33], ["Ni", -0.03, -10.78, -0.08], ["Ni", 1.44, -9.4, 1.4], ["Ni", 2.84, -8.0, -0.09], ["Ni", -3.0, -16.1, 2.81], ["Ni", -4.22, -4.08, -1.22], ["Ni", -0.33, -13.57, 2.69], ["Ni", 1.13, -12.33, 4.08], ["Ni", 2.78, -10.89, 2.88], ["Ni", 5.39, -8.17, 2.65], ["Ni", 5.54, -10.76, 5.46], ["Ni", -8.13, -10.68, -2.78], ["Ni", -2.49, -5.27, -2.74], ["Ni", -2.75, -8.09, -0.1], ["Ni", 0.05, -5.53, -0.05], ["Ni", 1.39, -3.87, 1.28], ["Ni", -5.63, -13.52, 2.78], ["Ni", -2.96, -10.75, 2.94], ["Ni", -0.27, -8.14, 2.65], ["Ni", 1.34, -6.79, 4.01], ["Ni", 2.83, -5.43, 2.61], ["Ni", -2.86, -13.47, 5.51], ["Ni", 2.85, -8.19, 5.41], ["Ni", 2.7, -24.24, -5.33]]}, "run_times": ["relaxations with the learned potential PET-MAD, and not DFT, 4 runs (207 atoms): 50 to 98 s each on 4 vCPUs (AMD EPYC).", "PBEsol test for moments, in VASP, 4 runs (207 atoms): 1,374 to 1,800 s each on 32 vCPUs (Intel Xeon).", "PBEsol relaxation, in VASP, 8 runs (207 atoms): 746 to 6,198 s each on 32 vCPUs (AMD EPYC, Intel Xeon).", "r²SCAN single point with optical matrix elements, in VASP, 6 runs (207 atoms): 1,593 to 4,811 s each on 32 vCPUs (AMD EPYC).", "PBEsol single point with optical matrix elements, in VASP, 6 runs (207 atoms): 1,306 to 2,385 s each on 32 vCPUs (AMD EPYC, Intel Xeon).", "LDA single point with optical matrix elements, in VASP, 6 runs (207 atoms): 1,118 to 2,445 s each on 32 vCPUs (AMD EPYC, Intel Xeon)."]}